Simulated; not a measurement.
{"formula": "Cr2VSe4", "space_group": "C2/m", "property": "phonon spectrum", "method": {"name": "harmonic phonons by finite displacements in r²SCAN", "program": "The DFT code for the forces and phonopy 4.13 for the interpolation, with our own scripts for the force constants and sums", "known_error": "In our tests of r²SCAN on magnetic insulators, mostly with a U, the highest optical frequency at Γ, without any longitudinal shift, was typically 1% from the measured one and at worst 35% (17 crystals), and the entropy, which lacks the spins' part, up to 22% too low (4)."}, "notes": ["The force constants are from frozen waves at 8 distinct wavevectors, on a superlattice that is at least 7 Å across.", "Its magnetic state has less symmetry than its space group, as has any distortion that comes with it, which can split modes, and where it makes two kinds of one named point, the softer is listed.", "The LO–TO splitting is from Born charges and ε∞ found by perturbation theory with PBEsol+U, on the crystal as relaxed in PBEsol+U, with a U of 2.8 eV on Cr and 2.4 eV on V, so the longitudinal modes and the highest frequency are less sure than the rest.", "The optical frequencies at Γ are without the shift of the longitudinal modes.", "On a superlattice under 10 Å across the displacements may be off by 5% or more, since it has few of the long waves on which they rest.", "The sums over the modes are given whether or not the crystal survives to each temperature, and leave out anharmonicity, thermal expansion and the spins' part.", "An instability between the calculated wavevectors could be missed, as could a weak one to a uniform strain.", "The Debye temperature is that of a Debye spectrum with the same mean frequency, and can lie far from the usual one, which rests on the sound waves.", "The dispersion's lines are in the reciprocal axes of the conventional cell, and run from Γ up to the wave that doubles the primitive cell. A point with * is interpolated, which is least sure for the lowest branches, and can make a real mode imaginary. At ζ = 0 the longitudinal modes have their shift for that direction. On a superlattice under 10 Å across, a low mode with * can be off by half or more, as one was in our test of HfVGe. The moments make some equivalent directions unlike. Each line is only one of those, and its indices don't say which.", "Wavevectors q are in the reciprocal axes of the conventional cell.", "The remaining notes are on the crystal's structure and ground state.", "r²SCAN can choose the wrong magnetic order, or give one to a crystal that really has none."], "caution": "The crystal's structure or ground state is in some doubt; see the notes after the results.", "values": {"has_imaginary_modes": false, "highest_frequency_cm-1": 289, "optical_frequencies_at_gamma_cm-1": [112, 116, 134, 134, 145, 166, 166, 179, 194, 207, 213, 230, 244, 247, 258, 269, 279, 285], "highest_longitudinal_frequency_at_gamma_cm-1": 288, "frequencies_at_zone_boundary_cm-1": {"q = (1, 0, 1/2)": [52, 62, 92, 101, 103, 120, 129, 133, 163, 164, 178, 188, 215, 224, 238, 245, 247, 255, 259, 277, 286], "q = (1, 0, 0)": [65, 68, 90, 108, 109, 125, 126, 131, 155, 157, 161, 195, 210, 226, 246, 249, 250, 254, 258, 282, 289], "q = (0, 0, 1/2)": [67, 80, 82, 85, 111, 116, 133, 140, 159, 166, 173, 198, 212, 222, 222, 242, 250, 253, 267, 285, 286], "q = (1/2, 1/2, 0)": [88, 103, 108, 126, 128, 135, 147, 155, 167, 169, 182, 190, 210, 224, 225, 238, 240, 247, 247, 257, 265], "q = (1/2, 1/2, 1/2)": [98, 103, 105, 114, 124, 133, 147, 153, 163, 170, 172, 196, 210, 225, 228, 237, 242, 242, 250, 268, 275]}, "dispersion_cm-1": {"(ζ, 0, 0)": {"ζ = 0": [0, 0, 0, 112, 116, 134, 134, 145, 166, 169, 179, 194, 207, 214, 234, 244, 247, 258, 270, 279, 287], "ζ = 1/4*": [22, 22, 30, 114, 117, 132, 133, 142, 164, 168, 176, 192, 214, 216, 231, 245, 248, 258, 269, 280, 287], "ζ = 1/2*": [42, 42, 58, 115, 117, 128, 130, 135, 161, 163, 171, 191, 218, 222, 230, 247, 249, 258, 266, 281, 288], "ζ = 3/4*": [58, 60, 80, 111, 114, 126, 127, 130, 156, 160, 164, 193, 213, 225, 240, 248, 250, 257, 261, 281, 289], "ζ = 1": [65, 68, 90, 108, 109, 125, 126, 131, 155, 157, 161, 195, 210, 226, 246, 249, 250, 254, 258, 282, 289]}, "(0, ζ, 0)": {"ζ = 0": [0, 0, 0, 112, 116, 134, 138, 145, 166, 166, 179, 194, 207, 213, 230, 244, 247, 266, 273, 279, 285], "ζ = 1/4*": [59, 72, 95, 118, 130, 138, 144, 152, 157, 161, 170, 180, 211, 222, 225, 243, 254, 258, 261, 268, 272], "ζ = 1/2*": [94, 101, 111, 114, 129, 140, 145, 158, 164, 173, 178, 185, 215, 221, 227, 238, 242, 246, 250, 258, 264], "ζ = 3/4*": [68, 85, 92, 113, 130, 133, 135, 145, 160, 163, 183, 192, 205, 222, 233, 248, 249, 254, 258, 264, 273], "ζ = 1": [65, 68, 90, 108, 109, 125, 126, 131, 155, 157, 161, 195, 210, 226, 246, 249, 250, 254, 258, 282, 289]}, "(0, 0, ζ)": {"ζ = 0": [0, 0, 0, 112, 116, 134, 134, 145, 166, 166, 179, 194, 213, 213, 231, 244, 247, 258, 271, 279, 288], "ζ = 1/8*": [21, 23, 36, 111, 115, 128, 133, 148, 163, 166, 180, 195, 214, 215, 229, 243, 247, 257, 270, 280, 288], "ζ = 1/4*": [40, 45, 69, 103, 109, 122, 132, 147, 161, 166, 179, 196, 214, 218, 225, 243, 248, 256, 269, 283, 287], "ζ = 3/8*": [58, 65, 88, 97, 102, 117, 133, 142, 160, 166, 176, 198, 213, 221, 223, 242, 250, 254, 267, 285, 286], "ζ = 1/2": [67, 80, 82, 85, 111, 116, 133, 140, 159, 166, 173, 198, 212, 222, 222, 242, 250, 253, 267, 285, 286]}}, "density_of_states": {"bin_width_cm-1": 20, "percent_of_modes": [0, 0, 1, 3, 6, 10, 10, 9, 11, 5, 6, 9, 16, 10, 2]}, "mean_frequency_cm-1": 181, "mean_frequency_by_element_cm-1": {"Cr": 216, "V": 191, "Se": 161}, "debye_temperature_of_the_mean_frequency_K": 347, "widest_gap_cm-1": 0, "zero_point_energy_meV_per_atom": 33.6, "vibrational_free_energy_meV_per_atom": {"50 K": 33, "100 K": 30, "200 K": 14, "298 K": -14, "600 K": -140, "1000 K": -367}, "vibrational_entropy_J_per_K_mol_atoms": {"50 K": 2.4, "100 K": 9.4, "200 K": 22.2, "298 K": 31.2, "600 K": 48.0, "1000 K": 60.6}, "isochoric_heat_capacity_J_per_K_mol_atoms": {"50 K": 5.7, "100 K": 14.7, "200 K": 21.4, "298 K": 23.3, "600 K": 24.5, "1000 K": 24.8}, "isochoric_specific_heat_at_298_K_J_per_g_K": 0.346, "mean_on_site_force_constant_N_per_m": {"Cr": 156, "V": 118, "Se": 136}, "rms_displacement_along_one_axis_at_298_K_Å": {"Cr": 0.08, "V": 0.082, "Se": 0.08}, "rms_displacement_along_one_axis_at_0_K_Å": {"Cr": 0.043, "V": 0.045, "Se": 0.04}, "rms_displacement_by_axis_at_298_K_Å": {"Cr": {"a": 0.081, "b": 0.08, "c": 0.078}, "V": {"a": 0.081, "b": 0.085, "c": 0.081}, "Se": {"a": 0.082, "b": 0.078, "c": 0.079}}}, "structure": {"cell": {"a": 13.459, "b": 3.613, "c": 6.381, "beta": 117.82}, "sites": [["Cr", "4i", 0.2546, 0, 0.271], ["V", "2a", 0, 0, 0], ["Se", "4i", 0.1268, 0, 0.4579], ["Se", "4i", 0.367, 0, 0.0338]], "relaxed_in": "r²SCAN", "starting_structure": "a calculated one from the Open Quantum Materials Database"}, "ground_state": {"method": "r²SCAN", "program": "dft", "energy_above_hull_meV_per_atom": 0, "magnetic_order": "antiferromagnetic"}, "notes_on_the_results": {"notes": ["The zone's boundary is listed only where a wave doubles the cell. The softest mode there has 69% of its kinetic energy on Se and 23% on Cr. Se moves furthest.", "The spectrum has no gap wider than 6 cm⁻¹.", "The forces are those of its calculated antiferromagnetic order at 0 K.", "The remaining notes are on the crystal's structure and ground state.", "In its magnetic order, a distortion strains the crystal by up to 0.3% and shifts atoms by up to 0.03 Å, which is averaged out in the structure that is given.", "Without a U, the gap in r²SCAN of a compound with moments on an open d shell can be several times too narrow."]}, "run_times": {"this_property": ["r²SCAN single point, 109 runs (spin-polarised): from 32 s (14 atoms, 216 k-points) to 1.9 min (28 atoms, 108 k-points) on 16 vCPUs, summing to 2.4 h.", "PBEsol+U single point, 8 runs (14 atoms, spin-polarised): from 9 s (3×3×3 k-mesh, light settings) to 29 s (48 k-points) on 4 vCPUs (AMD EPYC), summing to 2.9 min.", "PBEsol+U single point, 2 runs (14 atoms, spin-polarised): 20 s (192 k-points) and 21 s (180 k-points) on 16 vCPUs (AMD EPYC).", "PBEsol+U search for the lowest filling of the orbitals, 2 runs (14 atoms, 12 k-points, spin-polarised, light settings): 5 to 9 s each on 4 vCPUs (AMD EPYC).", "PBEsol+U relaxation (14 atoms, 72 k-points, spin-polarised, 5 steps): 25 s on 16 vCPUs (AMD EPYC).", "PBEsol+U single point with band energies, 3 runs (14 atoms, 180 k-points, spin-polarised): from 19 s (bands at 15 k-points) to 42 s (bands at 258 k-points) on 16 vCPUs (AMD EPYC), summing to 82 s.", "PBEsol+U DFPT permittivity and Born charges with their ground state (14 atoms, 180 k-points, further k-points of its own for the field's response, spin-polarised): 5.4 min on 16 vCPUs (AMD EPYC).", "phonopy, phonon spectrum and thermal properties from given force constants (7 atoms): 3 s on 4 vCPUs (AMD EPYC).", "phonopy, phonon density of states from given force constants (7 atoms): 2 s on 4 vCPUs (AMD EPYC).", "phonopy, phonon dispersion from given force constants (7 atoms): 2 s on 4 vCPUs (AMD EPYC).", "Together these used 40 vCPU-hours."]}}